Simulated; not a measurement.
{"material": "amorphous Ge₃₁Ga₁₁Se₄₈Te₁₀", "family": "selector and phase-change alloys", "design": {"base": "Se", "second": "Te", "second_percent": 10, "third": "Ge", "third_percent": 31, "fourth": "Ga", "fourth_percent": 11}, "nominal_atomic_percent": {"Ga": 11.0, "Ge": 31.0, "Se": 48.0, "Te": 10.0}, "method": "A learned potential (a NEP) cooled 6 melts of about 100 atoms (starting temperature 1200 K) at 0.7 K/ps, under 0.3 GPa, and another, PET-MAD, annealed them. r²SCAN+rVV10 then relaxed each glass's atoms and volume at 0 K. The melts were cooled under a load, which was chosen to bring six trial glasses near their measured densities. So fast a quench leaves more disorder than a real glass has, and the composition may really crystallise or unmix. VASP then calculated the cells in r²SCAN+rVV10 at one k-point, without spin. A cell counts as relaxed if no force is over 0.15 eV/Å. A learned potential proposes how the ions follow a strain or a field, and directions in which it slides are pinned. That can leave one cell's modulus a fifth too high. The moduli are Voigt's averages, an upper bound. Neighbours are counted within 0.4 Å of the sum of their covalent radii but not across four-membered rings, and their means are over the atoms. The mean bond length averages each kind of bond's median. The formation energy is from the elements' crystals and molecules, whose runs had their own cutoff and k-meshes, with no correction. The electrons' responses are plain r²SCAN's. The spectrum is of independent electrons on a finer mesh, with the empty bands raised by HSE06's shift. Tauc's line is fitted where α is 100,000 to 400,000 per cm. The index is at 1550 nm, from that spectrum alone. The index leaves out the defects' absorption, below the Tauc gap or under 0.25 eV in r²SCAN. A nearly gapless cell's index can be a fifth from the others'.", "check_against_measurements": {"summary": "Against measurements on chalcogenide films and glasses, this method's mean error, and its root-mean-square error in a change, were: density 3% low and 4% (32 cases, and 1 with no value); Young's modulus 14% low and 20% (32 cases); index 7% high and 11% (18 cases); dielectric constant κ 4% high and 24% (8 cases, and 2 with no value); Tauc gap 22% low and 29% (27 cases). Over amorphous materials of all sorts, they were 1% high and 2% for 50 bond lengths, and 1% high and 13% for 53 coordination numbers. Between like materials the Tauc gap did no better than predicting no change. There were too few cases to judge dielectric constant κ. No formation energy or thermal conductivity was compared.", "properties": {"density": {"bar": "met", "least_change_taken_as_resolved": "10%"}, "Young's modulus": {"bar": "missed, with an error in a change of 20%, against a bar of 13% and 44% for predicting no change", "least_change_taken_as_resolved": "22%"}, "refractive index": {"bar": "missed, with an error in a change of 11%, against a bar of 3.5% and 22% for predicting no change", "least_change_taken_as_resolved": "13%"}, "mean bond length": {"bar": "missed, with an error in a change of 2.7% among films, against a bar of 2% and 22% for predicting no change", "least_change_taken_as_resolved": "4%"}, "mean coordination number": {"bar": "missed, with an error in a change of 13% (15% among films), against a bar of 10% and 69% for predicting no change", "least_change_taken_as_resolved": "17%"}}, "failed": {"Tauc gap, between like materials": "an error in a change of 29%, against a bar of 9% and 24% for predicting no change"}}, "remarks": ["Tauc's line is fitted to the cells' mean r²SCAN spectrum of independent electrons, raised by that much, where α is 100,000 to 400,000 cm⁻¹."], "density_g_per_cm3": {"mean": 4.751, "standard_error": 0.032, "cells": 6}, "youngs_modulus_gpa": {"mean": 25.729, "standard_error": 0.871, "cells": 6}, "refractive_index": {"mean": 2.993, "standard_error": 0.064, "cells": 4}, "static_dielectric_constant": {"mean": 15.47, "standard_error": 1.09, "cells": 4}, "tauc_gap_ev": {"mean": 1.134, "standard_error": 0.063, "cells": 4}, "mean_coordination": {"mean": 2.92, "standard_error": 0.019, "cells": 6}, "mean_bond_length_angstrom": {"mean": 2.483, "standard_error": 0.003, "cells": 6}, "formation_energy_ev_per_atom": {"mean": -0.247, "standard_error": 0.003, "cells": 6}, "reuss_lower_bound_on_youngs_modulus_gpa": 23.426, "neighbours": {"Ga": {"Ge": {"number": 0.061, "median_distance_angstrom": 2.579}, "Se": {"number": 3.485, "median_distance_angstrom": 2.431}, "Te": {"number": 0.47, "median_distance_angstrom": 2.628}}, "Ge": {"Ga": {"number": 0.022, "median_distance_angstrom": 2.579}, "Ge": {"number": 0.409, "median_distance_angstrom": 2.54}, "Se": {"number": 2.478, "median_distance_angstrom": 2.447}, "Te": {"number": 0.591, "median_distance_angstrom": 2.677}}, "Se": {"Ga": {"number": 0.799, "median_distance_angstrom": 2.431}, "Ge": {"number": 1.601, "median_distance_angstrom": 2.447}}, "Te": {"Ga": {"number": 0.517, "median_distance_angstrom": 2.628}, "Ge": {"number": 1.833, "median_distance_angstrom": 2.677}, "Te": {"number": 0.067, "median_distance_angstrom": 2.814}}}, "spectrum": {"note": "Near and below the gap it includes the defect states that so fast a quench leaves.", "photon_energy_ev": [0.1, 0.6, 1.1, 1.6, 2.1, 2.6, 3.1, 3.6, 4.1], "epsilon_2": [0.0, 0.0, 0.135, 1.37, 4.032, 5.516, 7.24, 8.624, 9.597]}, "notes_on_the_results": {"remarks": ["HSE06's highest filled and lowest empty levels at Γ, which may be a defect's, lie 1.32, 1.44, 1.34, 1.20 eV apart in the cells. It puts the six levels on each side of the gap 0.44 eV further apart, on average, than r²SCAN does.", "The cells' own indices are 2.957, 2.904, 2.929, 3.175, and those cells' mean density is 4.715 g/cm³."]}, "run_times": ["melt and quench on a learned NEP in LAMMPS, and an anneal on PET-MAD-S 1.6, 6 runs (97 to 103 atoms): 1,132 to 1,265 s each on 4 vCPUs (AMD EPYC).", "r²SCAN+rVV10 relaxation in VASP, 6 runs (97 to 103 atoms): 318 to 3,402 s each on 16 vCPUs (AMD EPYC, Intel Xeon).", "r²SCAN response to a field in VASP, 4 runs (97 to 103 atoms): 1,130 to 2,226 s each on 16 vCPUs (AMD EPYC, Intel Xeon).", "r²SCAN+rVV10 force constants in VASP, 4 runs (97 to 103 atoms): 380 to 589 s each on 16 vCPUs (AMD EPYC, Intel Xeon).", "r²SCAN+rVV10 elastic constants in VASP, 6 runs (97 to 103 atoms): 612 to 1,165 s each on 16 vCPUs (AMD EPYC, Intel Xeon).", "HSE06 levels in VASP, 4 runs (97 to 103 atoms): 114 to 309 s each on 16 vCPUs (AMD EPYC, Intel Xeon).", "r²SCAN optical spectrum in VASP, 4 runs (97 to 103 atoms): 340 to 457 s each on 16 vCPUs (AMD EPYC, Intel Xeon)."]}